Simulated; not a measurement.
{"formula": "ScRhGe", "space_group": "P-62m", "property": "Bader charges", "method": {"name": "r²SCAN, with Bader's analysis of the density", "program": "our DFT code", "known_error": "In our tests on over 100 crystals, our DFT code's and VASP's mean charges of an element differed by 0.01 e in the median, and by about 0.3 e at most, in perchlorates, where our DFT code's match a calculation with all the electrons."}, "notes": ["Sites are numbered by element in the order of the structure's list, and are given only where an element's atoms differ by 0.05 e or more.", "A Bader charge is not an oxidation state: in a salt it's usually smaller, and in an alloy it also counts how the atoms share the space.", "Our own script averages the atoms' charges, and gives any maximum of the density on a bond between two like atoms of a non-metal or metalloid to those atoms.", "Electrons between the atoms, as in an electride, count as an atom's unless the density has a maximum there."], "structure": {"cell": {"a": 6.669, "c": 3.831}, "sites": [["Sc", "3f", 0.4189, 0, 0], ["Rh", "3g", 0.7564, 0, 0.5], ["Ge", "1a", 0, 0, 0], ["Ge", "2d", "1/3", "2/3", 0.5]], "relaxed_in": "r²SCAN", "starting_structure": "a calculated one from the Materials Project"}, "values": {"mean_charges_e": {"Sc": 1.6, "Rh": -0.88, "Ge": -0.73}, "charges_of_unlike_sites_e": {"Ge1": -0.09, "Ge2": -1.04}, "mean_basin_volumes_Å3": {"Sc": 10.7, "Rh": 19.8, "Ge": 18.7}}, "ground_state": {"method": "r²SCAN", "program": "our DFT code", "energy_above_hull_meV_per_atom": 0, "magnetic_order": "none"}, "run_times": {"this_property": ["Our DFT code, r²SCAN single point with Bader charges (9 atoms, 832 k-points): 25 s on 4 vCPUs (AMD EPYC)."]}}